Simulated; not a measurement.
{"formula": "LiPr2AgO2Se2", "space_group": "P-4m2", "property": "refractive index and optical absorption", "method": {"name": "r²SCAN by independent particles, moved to HSE06's gap, without excitons, local fields, phonons or spin–orbit coupling", "program": "our DFT code", "known_error": "We have no test with 4f electrons held in the core, and in our tests on 54 other crystals with direct gaps over 1.2 eV, it missed the refractive index measured below the gap by 3% on average."}, "notes": ["The 4f electrons of Pr are held in the core, so every transition from or to them is missing, and the real crystal can absorb light below these onsets.", "The onsets share the error of HSE06's gap. In our tests on 80 compounds of Cu or Ag, HSE06 missed the measured gap by 0.35 eV on average, and was usually too narrow.", "The remaining notes are on the crystal's structure and ground state.", "Pr is calculated as trivalent, with its 4f electrons held in the core, so their moment and levels are left out. Its PAW file is pslibrary's, regenerated with an added f projector that was set by agreement with VASP.", "Pr's filled 4f level can really lie above the anions' bands, and narrow the gap greatly.", "r²SCAN puts Cu's and Ag's filled d levels too high, so such a compound's gap is typically 0.6 to 1.1 eV too narrow, and can close."], "values": {"refractive_index_at_long_wavelengths": 2.42, "electronic_permittivity": 5.84, "refractive_index_at_589_nm": 2.56, "refractive_index_at_589_nm_by_polarisation": {"across c": 2.58, "along c": 2.5}, "birefringence_at_long_wavelengths": 0.057, "birefringence_at_589_nm": 0.078, "abbe_number": 12, "onset_of_direct_absorption_at_1_per_μm_eV": 2.89, "onset_above_band_gap_eV": 0.04, "onset_of_direct_absorption_at_10_per_μm_eV": 3.69, "direct_absorption_at_589_nm_per_μm": 0, "efficiency_of_an_ideal_solar_cell_0.5_μm_thick_by_direct_absorption_percent": 5.7}, "structure": {"cell": {"a": 4.087, "c": 9.236}, "sites": [["Li", "1a", 0, 0, 0], ["Ag", "1b", 0.5, 0.5, 0], ["Pr", "2g", 0, 0.5, 0.3705], ["O", "1c", 0.5, 0.5, 0.5], ["O", "1d", 0, 0, 0.5], ["Se", "2g", 0, 0.5, 0.814]], "relaxed_in": "r²SCAN", "starting_structure": "a calculated one from the Open Quantum Materials Database"}, "ground_state": {"method": "r²SCAN", "program": "our DFT code", "energy_above_hull_meV_per_atom": 4, "magnetic_order_without_4f_moments": "none"}, "notes_on_the_results": {"notes": ["Every transition is moved up by 0.44 eV, which makes the least direct gap 2.85 eV, as in HSE06. That is also its band gap.", "The transition across r²SCAN's least direct gap, at Γ, is allowed: its Kane energy 2|p|²/m is 4.00 eV, as a mean over polarisations (6.0 across c and 0.00 along c). That is summed over the 2 transitions within about 0.03 eV of the lowest.", "Some polarisation reaches 1 per μm at 2.87 eV, and at 3.27 eV all of them do, a spread of 0.40 eV. By axis, it is first reached at 2.87 eV across c and 3.27 eV along c.", "Up to 10 eV, the mean ε₂, smoothed by 0.1 eV, has peaks of 8.0 at 5.3 eV, 7.7 at 5.9 eV, 7.8 at 6.9 eV and 7.5 at 7.9 eV.", "Sunlight (AM1.5G) offers 2.7 mA/cm² above the band gap of 2.85 eV, of which a film 500 nm thick on a mirror, with no reflection at its front, absorbs 2.4. With only the radiative loss of a perfect absorber with that gap, a film's efficiency would be 5.7%."]}, "run_times": {"this_property": ["Our DFT code, HSE06 single point with band energies (8 atoms, 64 k-points, bands at 1 k-point): 20 s on 16 vCPUs (AMD EPYC).", "Our DFT code, r²SCAN single point with independent-particle optics (8 atoms, 100 k-points, 50-point k-mesh for the optics, 85 bands, k·p interpolation between the k-points): 31 s on 4 vCPUs (AMD EPYC).", "Our DFT code, r²SCAN single point with independent-particle optics (8 atoms, 100 k-points, 1 k-point for the optics, 24 empty bands): 9 s on 4 vCPUs (AMD EPYC).", "Together these used 8.0 vCPU-minutes."]}}